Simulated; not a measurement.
{"material": "amorphous SiO₂/largely crystalline HfO₂ with an oxide layer of 75% Y and 25% B", "family": "dipole layers between amorphous silica and largely crystalline hafnia", "design": {"dopant": "Y", "codopant": "B", "share": 25}, "added_cations_1e14_per_cm2": {"B": 1.81, "Y": 5.44}, "method": "Learned potentials made this structure. NEP89 quenched the two films, and PET-MAD relaxed them, and then, with every mass set to 25 u, melted the middle of the stack at 5000 K, held it at 3200 K for 4.5 ps, cooled it to 1400 K in 9 ps and then to 100 K, and relaxed it. r²SCAN at 500 eV (PAW, Γ point, dipole correction) then relaxed it for up to 12 steps, towards 0.12 eV/Å. Atoms tagged 0 stayed where the potentials put them, and those tagged 2 moved as one body. The undoped stacks' and crystalline oxides' values were calculated beforehand in the DFT code, with the same PAW files. A threshold shift is the vacuum step of a blank, which is the same stack with a layer of HfO₂, less this stack's.", "check_against_measurements": "This method missed its check: for six elements, differences between mean shifts were 0.32 V off, where 0.25 was allowed and predicting no change gives 0.44. That supports a large change's direction, and not its size. The other quantities are unchecked. No measured shift was compared for B. Measured with Y alone, in other stacks: −0.14 V for 0.1 nm of its oxide, and −0.22 V for 0.7 nm (Zheng et al., IEEE Transactions on Electron Devices, 2022).", "limits": "There is no silicon channel, gate metal or fixed charge, and the layer was put at the interface by hand. The potentials have no explicit long-range electrostatics. PET-MAD's energies favour large dipoles more than r²SCAN's do, so it probably exaggerates differences between layers. The slab's free faces can set its gap. The melt's height is fixed by an assumed volume for each oxide, which the added thickness mostly repeats.", "note": "This is one small glass. Its step scatters from glass to glass by 0.6 to 1.2 V, depending on the layer, so only the mean of many is a prediction. A state's shares are as the DFT code divides it among the atoms, and another division would give other shares.", "zero_of_the_shifts": "The blank only adds HfO₂ to HfO₂, which should shift nothing, yet its vacuum step lies 0.26 ± 0.05 V from that of the stack with no layer, for an unknown cause. So the zero of these shifts is unsure by about that much, and those from the blank were mostly more negative than the measured ones.", "threshold_shift_of_all_cells_V": {"mean": -0.289, "standard_error": 0.069, "cells": 127, "mean_from_the_stack_with_no_layer": -0.021}, "r2SCAN": {"vacuum_step_hafnia_less_silica_eV": -2.255, "slab_gap_eV": 3.737, "highest_filled_state_shares": {"O": 0.95, "Si": 0.04, "Hf": 0.0, "Y": 0.02, "B": 0.0}, "lowest_empty_state_shares": {"O": 0.39, "Si": 0.0, "Hf": 0.61, "Y": 0.0, "B": 0.0}, "threshold_shift_V": 0.579, "largest_force_left_eV_per_angstrom": 0.049, "dopants": {"B": {"effective_coordination_number": 2.95, "oxygen_bond_angstrom": 1.374, "share_of_its_oxygens_on_Si": 0.33, "share_of_its_oxygens_on_Hf": 0.33}, "Y": {"effective_coordination_number": 4.77, "oxygen_bond_angstrom": 2.246, "share_of_its_oxygens_on_Si": 0.48, "share_of_its_oxygens_on_Hf": 0.38}}, "Si_O_Si_bridges": 43, "oxygens_on_one_Si": 10, "O_O_bonds": 0}, "structure_from_the_learned_potentials": {"cell_angstrom": [10.5, 10.5, 29.0], "elements": "O O O O Si O O Si Si Si O O Si O O O O Si Si O O O O O Si Si O Si O O O O O Si Si Si O Si Si Si Si O O O O O O Si O O O O O O O O O O Si Si Si O O Si O O Si O O O Si O O O Hf O O Hf O O O Hf O O Hf O Hf Hf O O O O Hf Hf Hf O O O Hf Hf O O O O O O O Hf Hf Hf Hf O O Hf Hf O O O O Hf O O Hf Hf O Hf O Hf O O O Hf O O O O O O Hf O O O O O O Y B Y Y O B O O O O O O Y O O O Y O Y", "tags": "01001011111001110110111010011010100000000111001001101010000100000110111021211212122221222112111221122222221111111222111112112112121212122222121111111111111111111111", "positions_angstrom": [[6.782, 2.084, 7.375], [8.866, 8.631, 10.54], [2.41, 1.189, 8.173], [6.141, 0.869, 5.136], [0.336, 3.8, 12.126], [6.708, 7.78, 6.404], [5.679, 6.154, 12.034], [10.48, 0.87, 11.39], [10.024, 4.82, 9.616], [8.798, 9.087, 12.109], [3.342, 2.593, 12.124], [4.824, 8.987, 5.257], [7.979, 6.825, 6.822], [3.888, 1.067, 10.204], [4.766, 6.212, 9.604], [8.668, 4.026, 9.922], [10.348, 5.186, 8.057], [2.534, 0.434, 9.597], [8.673, 7.269, 9.729], [9.706, 1.882, 7.778], [1.432, 0.703, 10.74], [8.771, 7.915, 13.203], [9.895, 6.352, 10.199], [5.014, 4.557, 7.573], [6.092, 10.014, 11.146], [10.426, 5.354, 6.442], [1.465, 5.712, 5.99], [3.004, 3.38, 13.45], [2.275, 9.377, 9.142], [2.702, 5.34, 8.268], [10.499, 2.212, 12.289], [10.083, 3.88, 5.886], [1.574, 4.151, 13.197], [9.359, 0.531, 8.612], [7.016, 2.098, 5.763], [4.957, 0.007, 5.864], [5.346, 5.989, 5.314], [6.513, 0.741, 8.232], [1.21, 9.049, 7.896], [5.143, 7.518, 5.924], [9.977, 2.309, 6.231], [7.315, 6.458, 10.217], [10.041, 10.132, 12.356], [9.521, 4.612, 12.596], [9.336, 6.486, 5.947], [7.905, 10.429, 8.251], [5.757, 8.527, 10.528], [2.366, 6.455, 7.141], [0.948, 1.643, 5.897], [7.439, 10.006, 12.084], [6.243, 0.562, 9.877], [7.331, 5.355, 7.011], [0.71, 4.157, 10.571], [8.602, 1.874, 5.423], [3.973, 3.634, 9.822], [1.222, 7.476, 7.686], [6.362, 3.542, 5.362], [3.753, 7.246, 6.787], [2.174, 0.802, 6.577], [5.782, 6.922, 10.628], [5.979, 4.816, 6.292], [10.334, 9.829, 8.171], [5.356, 10.391, 7.461], [4.13, 4.898, 8.889], [1.809, 9.721, 6.548], [4.206, 4.246, 14.095], [4.381, 2.479, 10.889], [3.577, 0.885, 5.756], [9.428, 0.951, 10.165], [5.859, 2.813, 11.419], [4.584, 9.431, 13.718], [8.545, 7.534, 8.142], [7.621, 5.709, 22.038], [7.923, 4.838, 18.697], [2.369, 6.828, 22.335], [4.095, 6.841, 18.261], [2.649, 2.244, 14.604], [9.371, 1.577, 22.336], [9.361, 7.201, 20.12], [7.619, 8.235, 21.846], [9.384, 2.168, 20.083], [4.119, 4.244, 23.434], [4.111, 2.988, 21.851], [5.87, 8.201, 23.797], [2.369, 1.579, 22.336], [5.929, 9.114, 14.595], [5.871, 6.827, 22.329], [4.118, 9.494, 23.432], [2.372, 5.394, 23.864], [2.273, 0.829, 16.33], [0.714, 2.063, 18.152], [0.616, 8.235, 21.848], [7.588, 8.577, 19.691], [2.406, 0.473, 18.385], [4.077, 3.077, 19.8], [5.872, 5.393, 23.858], [0.617, 2.985, 21.853], [5.836, 1.848, 20.187], [5.766, 0.646, 18.296], [5.87, 1.577, 22.334], [9.37, 2.95, 23.806], [2.367, 8.201, 23.804], [5.869, 0.141, 23.861], [2.37, 0.143, 23.862], [4.119, 0.462, 22.042], [7.619, 2.985, 21.85], [2.302, 4.764, 16.827], [9.369, 6.199, 18.139], [7.451, 3.217, 19.739], [0.751, 3.192, 19.787], [4.128, 8.402, 19.679], [7.536, 7.324, 18.09], [7.607, 10.015, 17.802], [0.619, 9.49, 23.433], [7.62, 9.489, 23.431], [9.37, 0.14, 23.863], [2.54, 4.35, 19.715], [9.24, 9.789, 19.874], [5.899, 7.099, 20.168], [9.335, 0.716, 18.333], [2.345, 7.101, 20.221], [7.62, 0.46, 22.044], [2.193, 5.902, 18.402], [6.027, 5.944, 18.273], [9.369, 8.198, 23.801], [0.582, 8.587, 19.731], [0.709, 7.297, 18.166], [7.621, 4.243, 23.431], [5.6, 4.312, 19.428], [9.369, 5.392, 23.86], [4.03, 1.911, 18.226], [0.62, 4.242, 23.437], [2.33, 1.786, 20.195], [5.869, 2.952, 23.802], [2.399, 9.58, 19.916], [0.62, 0.458, 22.043], [0.622, 5.707, 22.044], [2.368, 2.952, 23.808], [9.372, 6.826, 22.331], [4.111, 8.237, 21.848], [0.215, 4.787, 18.767], [4.119, 5.711, 22.043], [7.562, 1.979, 18.265], [0.559, 10.042, 18.224], [9.449, 6.172, 16.238], [8.956, 5.94, 14.227], [8.992, 2.211, 15.446], [5.125, 6.329, 14.126], [7.363, 4.36, 11.605], [3.611, 0.027, 14.47], [2.899, 0.932, 15.136], [9.336, 1.078, 16.235], [7.033, 4.955, 13.971], [9.74, 3.334, 15.433], [5.826, 1.221, 16.329], [4.954, 10.22, 12.303], [5.782, 5.25, 16.431], [1.221, 3.057, 16.232], [3.895, 7.99, 13.553], [7.813, 2.083, 14.738], [4.112, 9.821, 18.093], [7.336, 10.48, 15.509], [5.884, 9.642, 19.824], [6.07, 3.386, 15.314]]}, "structure_after_r2SCAN": {"cell_angstrom": [10.5, 10.5, 29.0], "elements": "O O O O Si O O Si Si Si O O Si O O O O Si Si O O O O O Si Si O Si O O O O O Si Si Si O Si Si Si Si O O O O O O Si O O O O O O O O O O Si Si Si O O Si O O Si O O O Si O O O Hf O O Hf O O O Hf O O Hf O Hf Hf O O O O Hf Hf Hf O O O Hf Hf O O O O O O O Hf Hf Hf Hf O O Hf Hf O O O O Hf O O Hf Hf O Hf O Hf O O O Hf O O O O O O Hf O O O O O O Y B Y Y O B O O O O O O Y O O O Y O Y", "tags": "01001011111001110110111010011010100000000111001001101010000100000110111021211212122221222112111221122222221111111222111112112112121212122222121111111111111111111111", "positions_angstrom": [[6.782, 2.084, 7.375], [8.792, 8.727, 10.489], [2.41, 1.189, 8.173], [6.141, 0.869, 5.136], [0.12, 3.8, 12.071], [6.708, 7.78, 6.404], [5.52, 6.349, 11.964], [10.422, 0.872, 11.391], [9.892, 4.853, 9.583], [8.679, 9.16, 12.057], [3.076, 2.818, 12.004], [4.824, 8.987, 5.257], [7.979, 6.825, 6.822], [3.804, 1.097, 10.258], [4.744, 6.263, 9.529], [8.488, 4.126, 9.839], [10.348, 5.186, 8.057], [2.484, 0.438, 9.604], [8.62, 7.332, 9.73], [9.706, 1.882, 7.778], [1.37, 0.692, 10.742], [8.57, 7.948, 13.079], [9.817, 6.382, 10.2], [5.014, 4.557, 7.573], [5.986, 10.147, 11.128], [10.426, 5.354, 6.442], [1.465, 5.712, 5.99], [2.847, 3.68, 13.307], [2.259, 9.381, 9.152], [2.702, 5.34, 8.268], [10.429, 2.204, 12.316], [10.083, 3.88, 5.886], [1.288, 4.244, 13.217], [9.359, 0.531, 8.612], [7.016, 2.098, 5.763], [4.957, 0.007, 5.864], [5.346, 5.989, 5.314], [6.513, 0.741, 8.232], [1.21, 9.049, 7.896], [5.143, 7.518, 5.924], [9.977, 2.309, 6.231], [7.231, 6.598, 10.212], [9.943, 10.156, 12.353], [9.268, 4.573, 12.455], [9.336, 6.486, 5.947], [7.905, 10.429, 8.251], [5.623, 8.678, 10.485], [2.366, 6.455, 7.141], [0.948, 1.643, 5.897], [7.326, 10.098, 12.082], [6.201, 0.681, 9.863], [7.331, 5.355, 7.011], [0.547, 4.129, 10.538], [8.602, 1.874, 5.423], [4.041, 3.632, 9.799], [1.222, 7.476, 7.686], [6.362, 3.542, 5.362], [3.753, 7.246, 6.787], [2.174, 0.802, 6.577], [5.686, 7.067, 10.556], [5.979, 4.816, 6.292], [10.334, 9.829, 8.171], [5.356, 10.391, 7.461], [4.13, 4.898, 8.889], [1.809, 9.721, 6.548], [3.965, 4.7, 13.816], [4.266, 2.511, 10.938], [3.577, 0.885, 5.756], [9.389, 0.99, 10.158], [5.688, 2.815, 11.61], [4.25, 9.666, 13.605], [8.545, 7.534, 8.142], [7.048, 6.409, 21.674], [7.356, 5.514, 18.452], [1.796, 7.528, 21.971], [3.525, 7.443, 17.908], [2.781, 2.627, 14.575], [8.798, 2.276, 21.972], [8.787, 7.897, 19.795], [7.046, 8.935, 21.482], [8.817, 2.822, 19.689], [3.546, 4.944, 23.071], [3.538, 3.688, 21.488], [5.297, 8.901, 23.434], [1.796, 2.279, 21.972], [5.533, 9.28, 14.57], [5.299, 7.527, 21.966], [3.546, 10.194, 23.069], [1.799, 6.094, 23.501], [1.746, 1.205, 15.983], [0.216, 2.732, 17.752], [0.044, 8.934, 21.485], [7.028, 9.243, 19.332], [1.852, 1.09, 18.054], [3.522, 3.7, 19.421], [5.3, 6.093, 23.494], [0.045, 3.685, 21.49], [5.28, 2.481, 19.814], [5.206, 1.232, 17.938], [5.298, 2.277, 21.971], [8.798, 3.649, 23.442], [1.794, 8.901, 23.44], [5.297, 0.841, 23.497], [1.798, 0.843, 23.498], [3.546, 1.162, 21.678], [7.046, 3.685, 21.486], [1.654, 5.333, 16.485], [8.798, 6.845, 17.869], [6.879, 3.843, 19.353], [0.212, 3.844, 19.402], [3.558, 9.018, 19.314], [6.974, 7.97, 17.732], [7.072, 10.636, 17.551], [0.047, 10.19, 23.069], [7.048, 10.189, 23.067], [8.798, 0.84, 23.499], [2.011, 4.981, 19.296], [8.683, 10.462, 19.56], [5.331, 7.757, 19.813], [8.789, 1.359, 18.02], [1.767, 7.752, 19.854], [7.048, 1.16, 21.68], [1.601, 6.54, 18.015], [5.471, 6.573, 17.936], [8.796, 8.898, 23.437], [0.024, 9.239, 19.383], [0.133, 7.972, 17.809], [7.049, 4.943, 23.067], [5.033, 4.938, 19.064], [8.796, 6.092, 23.496], [3.484, 2.54, 17.82], [0.048, 4.942, 23.074], [1.788, 2.438, 19.838], [5.296, 3.652, 23.439], [1.85, 10.227, 19.58], [0.048, 1.158, 21.679], [0.049, 6.407, 21.68], [1.796, 3.652, 23.444], [8.799, 7.526, 21.967], [3.538, 8.937, 21.484], [-0.343, 5.521, 18.604], [3.546, 6.411, 21.679], [6.976, 2.683, 17.8], [0.0, 10.709, 17.927], [8.975, 6.586, 16.022], [8.777, 6.008, 14.061], [8.564, 2.599, 15.124], [4.958, 6.76, 13.999], [7.148, 4.44, 11.529], [3.241, 0.257, 14.312], [2.636, 1.259, 14.956], [8.869, 1.489, 15.94], [6.814, 5.182, 13.854], [9.338, 3.715, 15.127], [5.329, 1.597, 15.95], [4.857, 10.447, 12.278], [5.319, 5.76, 16.144], [0.896, 3.505, 15.771], [3.57, 8.256, 13.319], [7.398, 2.448, 14.412], [3.554, 10.429, 17.754], [6.897, 10.862, 15.218], [5.308, 10.285, 19.483], [5.686, 3.772, 15.099]]}, "run_times": ["melt and quench of 2 cells with the learned potential PET-MAD, 64 runs (164 atoms): 1,966 to 5,581 s each on 4 vCPUs (AMD EPYC, Intel Xeon).", "r²SCAN relaxation, 127 runs (164 atoms): 121 to 955 s each on 16 vCPUs (AMD EPYC, Intel Xeon).", "HSE06 single point, 4 runs (164 atoms): 541 to 671 s each on 16 vCPUs (AMD EPYC)."]}